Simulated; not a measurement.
{"formula": "HfZr2Ni4Bi2Sb2", "space_group": "I-42m", "property": "lattice thermal conductivity", "of": {"temperature_K": 300}, "method": {"name": "the phonons' Boltzmann equation with three-phonon, four-phonon and isotope scattering, and wave-like tunnelling between branches, on forces from r²SCAN", "program": "The DFT code, phono3py 4.13 and FourPhonon 1.3, with our own scripts for the force constants", "known_error": "In our test of r²SCAN near 300 K on 44 crystals that are bonded in three dimensions, it lay typically 13% above single crystals' measured values and 50% above polycrystals', and one in ten was off by a factor of 2."}, "notes": ["Hf and Zr are ordered here on sites with like surroundings, over which a real sample may mix them at random. The conductivity is the ordered model's. Scattering by disorder is left out, so the disordered alloy's may be several times lower, above all where it mixes unlike masses.", "The conductivity is a mean over directions, for the perfect lattice as it is at 0 K, whether or not that survives to this temperature.", "The force constants were fitted to the forces in 126 randomly displaced supercells, with Born charges found by perturbation theory with r²SCAN.", "The strongest bonds set the cubic forces' share, which says little of a loosely held atom.", "The carriers' medians are weighted by the heat that each mode carries, and that of the free path needn't be the product of the other two. These medians follow whichever modes still carry the heat, so more scattering can raise them.", "Branches are counted from the lowest at each wavevector.", "The phonons' mesh has 810 wavevectors, and a listed mode's share of the heat is that of all its equivalent wavevectors together. The modes nearest Γ also stand for the longer waves that the mesh misses, so their shares, and those of the lowest frequencies, depend on the mesh.", "Tunnelling between branches is in the conductivity, and is left out of the shares of the heat and of the medians.", "Wavevectors q are in the reciprocal axes of the conventional cell.", "The vibrations are calculated without spin–orbit coupling, which can shift them with such heavy atoms."], "caution": "The crystal's structure or ground state is in some doubt; see the notes after the results.", "values": {"conductivity_W_per_m_K": 6.7, "conductivity_by_axis_W_per_m_K": {"a": 6.8, "b": 6.8, "c": 6.7}, "isotopically_pure_conductivity_W_per_m_K": 6.8, "conductivity_in_100_nm_grains_W_per_m_K": 3.9, "conductivity_by_axis_within_one_100_nm_grain_W_per_m_K": {"a": 3.9, "b": 3.9, "c": 3.8}, "frequency_below_which_heat_is_carried_in_100_nm_grains_cm-1": {"50%": 61, "90%": 140}, "percent_of_heat_by_the_lowest_three_branches_in_100_nm_grains": 65, "lattice_thermal_diffusivity_mm2_per_s": 3.5, "isochoric_heat_capacity_MJ_per_m3_K": 1.9, "heat_carriers": {"median_free_path_nm": 82, "median_speed_km_per_s": 2.4, "median_lifetime_ps": 26, "percent_of_heat_capacity_that_carries_half_the_heat": 0.98}, "frequency_below_which_heat_is_carried_cm-1": {"50%": 48, "90%": 122}, "percent_of_heat_by_frequency_cm-1": {"0 to 40": 39, "40 to 60": 26, "60 to 80": 14, "80 to 100": 6, "100 to 120": 5, "120 to 140": 4, "140 to 160": 3, "over 160": 4}, "percent_of_heat_by_branch": {"1": 23, "2": 27, "3": 28, "4": 3, "5": 2, "6": 1, "7 to 33": 16}, "modes_that_carry_the_most_heat": [{"branch": 3, "at": "q = (1/9, 0, 1/5)", "equivalent_wavevectors": 8, "frequency_cm-1": 37, "speed_km_per_s": 4.3, "lifetime_ps": 60, "percent_of_heat": 4.8}, {"branch": 3, "at": "q = (1/9, 0, 0)", "equivalent_wavevectors": 4, "frequency_cm-1": 28, "speed_km_per_s": 4.6, "lifetime_ps": 73, "percent_of_heat": 4.1}, {"branch": 2, "at": "q = (1/9, 0, 1/5)", "equivalent_wavevectors": 8, "frequency_cm-1": 22, "speed_km_per_s": 2.6, "lifetime_ps": 95, "percent_of_heat": 2.8}, {"branch": 3, "at": "q = (0, 0, 1/5)", "equivalent_wavevectors": 2, "frequency_cm-1": 26, "speed_km_per_s": 4.4, "lifetime_ps": 120, "percent_of_heat": 2.7}, {"branch": 3, "at": "q = (1/9, 1/9, 1/5)", "equivalent_wavevectors": 8, "frequency_cm-1": 45, "speed_km_per_s": 4.2, "lifetime_ps": 38, "percent_of_heat": 2.6}, {"branch": 1, "at": "q = (1/9, 0, 1/5)", "equivalent_wavevectors": 8, "frequency_cm-1": 21, "speed_km_per_s": 2.5, "lifetime_ps": 84, "percent_of_heat": 2.3}, {"branch": 3, "at": "q = (2/9, 1/9, 1/5)", "equivalent_wavevectors": 16, "frequency_cm-1": 64, "speed_km_per_s": 3.7, "lifetime_ps": 23, "percent_of_heat": 2.1}, {"branch": 3, "at": "q = (1/9, 1/9, 0)", "equivalent_wavevectors": 4, "frequency_cm-1": 39, "speed_km_per_s": 4.4, "lifetime_ps": 48, "percent_of_heat": 2.0}], "heat_capacity_weighted_anharmonic_linewidth_percent_of_frequency": 0.62, "cubic_forces_at_classical_thermal_displacements_percent_of_harmonic": 14, "four_phonon_percent_of_heat_carrying_phonons_scattering": 3, "tunnelling_percent_of_conductivity": 2}, "structure": {"cell": {"a": 6.143, "c": 12.02}, "sites": [["Hf", "2a", 0, 0, 0], ["Zr", "4d", 0, 0.5, 0.25], ["Ni", "8i", 0.2359, 0.2359, 0.125], ["Bi", "4e", 0, 0, 0.2683], ["Sb", "4c", 0, 0.5, 0]], "relaxed_in": "r²SCAN", "starting_structure": "a calculated one from the Open Quantum Materials Database"}, "ground_state": {"method": "r²SCAN", "program": "dft", "energy_above_hull_meV_per_atom": 14, "magnetic_order": "none"}, "notes_on_the_results": {"notes": ["The conductivity would be 3% higher without four-phonon scattering, and unchanged in the relaxation-time approximation.", "Our own correction for the longest sound waves, which phono3py's mesh samples poorly, gives 12% of the conductivity.", "The grains' walls are taken to scatter every phonon. The conductivity in grains includes 0.16 W/(m K) of tunnelling, which was calculated again with the walls' scattering added to the modes' widths. The values by axis within one grain include tunnelling.", "By the fitted force constants, the lowest optical mode at Γ is 85 cm⁻¹, moving the atoms mostly along c, with 95% of its kinetic energy on Bi; and the lowest mode of the waves that double the cell, at the zone-boundary point q = (0, 0, 1), is 57 cm⁻¹, moving the atoms mostly perpendicular to c, with 59% of its kinetic energy on Bi, 19% on Zr and 14% on Ni. A mode can be low because its atoms are heavy, so these shares needn't show which atom is held most loosely.", "A separate calculation of its harmonic spectrum, by frozen waves, found no imaginary mode at its own wavevectors.", "The remaining notes are on the crystal's structure and ground state.", "Without spin–orbit coupling, a narrow gap in r²SCAN of a compound of Sb, Te, Hg or Tl can be too wide as well as too narrow."]}, "run_times": {"this_property": ["Drawing of randomly displaced supercells: 1 s on 4 vCPUs (AMD EPYC).", "r²SCAN single point, 102 runs: from 17 s (44 atoms, 2×2×2 k-mesh) to 73 s (55 atoms, 12 k-points) on 16 vCPUs (Intel Xeon), summing to 60 min.", "r²SCAN single point, 28 runs (33 atoms): from 45 s (9 k-points) to 87 s (12 k-points) on 4 vCPUs (Intel Xeon), summing to 31 min.", "r²SCAN DFPT permittivity and Born charges with their ground state (11 atoms, 5×5×5 k-mesh, further k-points of its own for the field's response): 53 s on 16 vCPUs (Intel Xeon).", "phono3py and FourPhonon, phonon Boltzmann transport with three-phonon scattering and randomly sampled four-phonon processes, after a fit of force constants to given forces (11 atoms, 810 three-phonon q-points): 2.6 min on 16 vCPUs (AMD EPYC).", "Together these used 19 vCPU-hours."]}}